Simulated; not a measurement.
{"formula": "Tl3HoSb2Se6", "space_group": "C2/m", "property": "refractive index and optical absorption", "method": {"name": "r²SCAN+rVV10 by independent particles, moved to HSE06's gap, without excitons, local fields, phonons or spin–orbit coupling", "program": "our DFT code", "known_error": "We have no test with 4f electrons held in the core, and in our tests on 54 other crystals with direct gaps over 1.2 eV, it missed the refractive index measured below the gap by 3% on average."}, "notes": ["If p, d or f levels of Tl and Sb form a band edge, spin–orbit coupling mixes them, which can brighten a weak or forbidden transition, though not one that parity forbids, and can shrink the spread between polarisations. The 4f electrons of Ho are held in the core, so every transition from or to them is missing, and the real crystal can absorb light below these onsets.", "The onsets share the error of HSE06's gap. In our tests on 56 compounds of Tl, Pb or Bi, HSE06 without spin–orbit coupling missed the measured gap by 0.5 eV on average, and was usually too wide.", "Coordinates of k are in the reciprocal axes of the conventional cell.", "The remaining notes are on the crystal's structure and ground state.", "Ho is calculated as trivalent, with its 4f electrons held in the core, so their moment and levels are left out. Its PAW file is pslibrary's, regenerated with an added f projector that was set by agreement with VASP.", "Without spin–orbit coupling, a narrow gap in r²SCAN+rVV10 of a compound of Sb, Te, Hg or Tl can be too wide as well as too narrow.", "With spin–orbit coupling a gap in r²SCAN+rVV10 is usually too narrow, so it needn't be nearer the real one than the gap without.", "The ground state's values with spin–orbit coupling are our DFT code's without it, plus the changes that VASP finds in r²SCAN, since our DFT code can't add it with our PAW files that hold 4f electrons in the core."], "caution": "Some of these results are doubtful; see the notes after them.", "values": {"refractive_index_at_long_wavelengths": 3.72, "electronic_permittivity": 13.8, "refractive_index_at_589_nm": 4.98, "refractive_index_at_589_nm_by_polarisation": {"at 34° from a": 4.94, "at 17° from c": 4.97, "along b": 5.04}, "birefringence_at_long_wavelengths": 0.07, "birefringence_at_589_nm": 0.095, "abbe_number": null, "onset_of_direct_absorption_at_1_per_μm_eV": 1.58, "onset_above_band_gap_eV": 0.51, "onset_of_direct_absorption_at_10_per_μm_eV": 1.88, "direct_absorption_at_589_nm_per_μm": 18, "efficiency_of_an_ideal_solar_cell_0.5_μm_thick_by_direct_absorption_percent": 19.6}, "structure": {"cell": {"a": 7.19, "b": 12.454, "c": 7.944, "beta": 107.54}, "sites": [["Tl", "2a", 0, 0, 0], ["Tl", "4g", 0, 0.3343, 0], ["Ho", "2d", 0, 0.5, 0.5], ["Sb", "4h", 0, 0.1666, 0.5], ["Se", "4i", 0.2384, 0, 0.7075], ["Se", "8j", 0.2351, 0.3348, 0.7093]], "relaxed_in": "r²SCAN+rVV10", "starting_structure": "a calculated one from the Alexandria database"}, "ground_state": {"method": "r²SCAN+rVV10", "program": "our DFT code", "energy_above_hull_meV_per_atom": 5, "magnetic_order_without_4f_moments": "none"}, "notes_on_the_results": {"notes": ["Every transition is moved up by 0.26 eV, which makes the least direct gap 1.28 eV, as in HSE06. The band gap in HSE06 is 1.07 eV, and without phonons nothing is absorbed between the two.", "The transition across r²SCAN+rVV10's least direct gap, at the zone-boundary point k = (0, 1, 0), is forbidden or nearly so: its Kane energy 2|p|²/m is under 0.01 eV. The first transition at that point whose mean Kane energy is 1 eV or more lies 0.15 eV higher.", "Direct absorption that is under 1 per μm, but can still matter in a thick piece, begins at the least direct gap of 1.28 eV.", "Some polarisation reaches 1 per μm at 1.47 eV, and at 1.62 eV all of them do, a spread of 0.15 eV. The first polarisation lies at 5° from a and the last at 30° from c, 82° apart.", "Up to 8 eV, the mean ε₂, smoothed by 0.1 eV, has a peak of 24 at 3.1 eV.", "Light of 589 nm lies above the direct gap, so the index there is the real part of a complex one, which we haven't tested and which can change fast with the wavelength. The mean index rises by 0.0919 from 656 to 486 nm, for an Abbe number of 43.5, which doesn't count, since the crystal absorbs at or near those wavelengths.", "Sunlight (AM1.5G) offers 45.0 mA/cm² above the band gap of 1.07 eV, of which a film 500 nm thick on a mirror, with no reflection at its front, absorbs 28.0 by direct transitions. With only the radiative loss of a perfect absorber with that gap, a film's efficiency would be 19.6%.", "Spin–orbit coupling, which is left out, narrows the least direct gap by an estimated 0.15 eV, and may move the onsets by as much.", "The remaining notes are on the crystal's structure and ground state.", "The ground state's band edges weren't searched for again with spin–orbit coupling, so its gap with that may be too wide."]}, "run_times": {"this_property": ["Our DFT code, HSE06 single point with band energies (12 atoms, 48 k-points, bands at 5 k-points): 5.2 min on 16 vCPUs (Intel Xeon).", "Our DFT code, r²SCAN+rVV10 single point with independent-particle optics (12 atoms, 60 k-points, 30-point k-mesh for the optics, 154 bands, k·p interpolation between the k-points): 94 s on 4 vCPUs (Intel Xeon).", "Our DFT code, r²SCAN+rVV10 single point with independent-particle optics (12 atoms, 60 k-points, 1 k-point for the optics, 24 empty bands): 88 s on 4 vCPUs (Intel Xeon).", "Together these used 96 vCPU-minutes."]}}